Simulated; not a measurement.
{"formula": "La2Pt3InAl4", "space_group": "P-4m2", "property": "orbital make-up of the electronic states", "method": {"name": "r²SCAN, with Löwdin's projections of the states", "program": "our DFT code", "known_error": "In our tests on 61 crystals, our DFT code and VASP agreed within 0.05 eV on a centre and 1 point on a share nine times in ten, but another choice of orbitals often changes a share by 10 to 60% of itself, and typically moves a centre by 0.1 eV, or by 0.3 for an early metal's d and 0.7 for a metal's p."}, "notes": ["Our DFT code projects the states on free atoms' orbitals, made orthogonal by Löwdin's method, and our own script averages over energy, so counts and shares are approximate.", "A shell's centre is the mean energy of the middle 80% of its filled states, over all its element's atoms, and its marks are the means around their 10% and 90% points. Its count includes its share of the bonds, so a formally empty shell has one too.", "Energies are from the Fermi level, and states are counted down to −12 eV, or −17 for La 5d, In 5s, In 5p and Al 3p. A shell may have gaps between its marks, so its centre is a mean and needn't be a level. Weight in a distant band can pull a mark far out, and the centre too.", "Densities of states are of both spins, and are converged to about 5%, except beside narrow peaks and in dips. Those at the Fermi level are averaged over about 0.1 eV, so beside a steep edge they take in its tail.", "The rest of the states lies in shells that aren't named, such as most elements' outer s, or in no orbital, as between the atoms. Most metals' empty p shells aren't projected on, so their neighbours' counts and shares take in part of that weight.", "The d shell of La is wide enough to take in part of the neighbours' states, so its weight in the filled states and at the Fermi level can be too high.", "The f shell of La is empty in the free atom, so its count is mixed in from other states, and its weight in the filled states and at the Fermi level depends much on the projection.", "These states are calculated without spin–orbit coupling, which would split In 5p and Pt 5d."], "structure": {"cell": {"a": 4.362, "c": 10.708}, "sites": [["La", "2g", 0, 0.5, 0.2577], ["Pt", "1a", 0, 0, 0], ["Pt", "2g", 0, 0.5, 0.6235], ["In", "1b", 0.5, 0.5, 0], ["Al", "1c", 0.5, 0.5, 0.5], ["Al", "1d", 0, 0, 0.5], ["Al", "2g", 0, 0.5, 0.8547]], "relaxed_in": "r²SCAN", "starting_structure": "a calculated one from the Alexandria database"}, "values": {"filled_shells": {"La 5d": {"electrons_per_atom": 2.1, "centre_eV": -2.35, "lower_mark_eV": -6.2, "upper_mark_eV": -0.2}, "La 4f": {"electrons_per_atom": 0.2, "centre_eV": -1.87, "lower_mark_eV": -4.7, "upper_mark_eV": -0.2}, "Pt 5d": {"electrons_per_atom": 9.0, "centre_eV": -3.6, "lower_mark_eV": -4.9, "upper_mark_eV": -2.1}, "In 5s": {"electrons_per_atom": 1.0, "centre_eV": -6.51, "lower_mark_eV": -8.8, "upper_mark_eV": -2.0}, "In 5p": {"electrons_per_atom": 2.2, "centre_eV": -3.32, "lower_mark_eV": -6.8, "upper_mark_eV": -0.7}, "Al 3p": {"electrons_per_atom": 2.1, "centre_eV": -3.04, "lower_mark_eV": -6.9, "upper_mark_eV": -0.3}}, "states_at_the_fermi_level_per_eV_per_atom": 0.57, "mean_states_per_eV_per_atom_in_ranges_from_the_fermi_level": {"−1.5 to 0 eV": 0.54, "−0.3 to 0 eV": 0.68, "0 to 0.3 eV": 0.55, "0 to 1.5 eV": 0.38}, "shares_at_the_fermi_level_percent": {"Al 3p": 36, "La 5d": 32, "Pt 5d": 13, "In 5p": 5, "La 4f": 3, "the rest": 10}, "states_at_the_fermi_level_per_eV_per_atom_of_its_element": {"La 5d": 0.9, "La 4f": 0.083, "Pt 5d": 0.26, "In 5s": 0.022, "In 5p": 0.29, "Al 3p": 0.51}}, "ground_state": {"method": "r²SCAN", "program": "our DFT code", "energy_above_hull_meV_per_atom": 49, "magnetic_order": "none"}, "notes_on_the_results": {"notes": ["Within 1.5 eV of the Fermi level the density of states, per eV and atom and averaged over about 0.1 eV, is highest (0.76) at −0.25 eV. It stays above half of that from −1.33 to +0.53 eV. Within 1.5 eV of the Fermi level it is lowest (0.25) at the upper end of that range."]}, "run_times": {"this_property": ["Our DFT code, r²SCAN single point with density of states (10 atoms, 256 k-points, 1,350-point k-mesh for the density of states): 25 s on 16 vCPUs (AMD EPYC)."]}}